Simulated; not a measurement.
{"formula": "Rh2P", "space_group": "Fm-3m", "property": "electron–phonon coupling and superconductivity", "method": {"name": "Harmonic phonons and their coupling to the electrons by linear response in r²SCAN, without spin–orbit coupling, and then the isotropic Eliashberg equations, with an assumed μ* of 0.13, the conventional value (arXiv:cond-mat/9604124), which we take at the phonons' root mean square energy", "program": "dft", "known_error": "In our tests on 39 superconductors it gave 0.3 to 5.5 times the measured transition temperature, and typically 1.3 times, on 20 its λ was typically 1.5 times the value inferred from experiment, and a few metals that hardly superconduct, or don't, got transitions of up to 12 K."}, "notes": ["The mesh of phonons stands for a supercell 12 Å wide. The electrons' smearing of 0.4 eV, with which the phonons were calculated, can hide a weak charge-density wave. For the sums over the Fermi surface, the phonons and their coupling were interpolated onto a much denser mesh.", "A transition temperature of zero means that none was found down to 0.1 K."], "caution": "Some of these results are doubtful; see the notes after them.", "values": {"electron_phonon_coupling_lambda": 0.18, "lambda_by_the_element_that_moves": {"Rh": 0.14, "P": 0.04}, "three_lowest_branches_share_of_lambda_percent": 60, "most_strongly_coupled_share_of_the_zone_that_gives_half_of_lambda_percent": 42, "superconducting_temperature_K": 0.0, "superconducting_temperature_at_other_mu_star_K": {"0.10": 0, "0.16": 0}, "superconducting_temperature_anisotropic_K": 0.0, "sommerfeld_coefficient_with_phonon_enhancement_mJ_per_K2_per_mol_of_formula_units": 2.5, "states_of_both_spins_at_fermi_level_per_eV_per_atom": 0.3, "plasma_energy_eV": 6.9, "root_mean_square_fermi_speed_1e6_m_per_s": 0.91, "coupling_weighted_logarithmic_mean_phonon_energy_meV": 20, "coupling_weighted_root_mean_square_phonon_energy_meV": 27, "lambda_times_mean_square_phonon_energy_meV2": 130, "phonon_energy_below_which_half_of_lambda_lies_meV": 19, "highest_phonon_energy_meV": 52}, "measured": ["Measured: superconducting temperature 1.3 K (C1)."], "structure": {"cell": {"a": 5.507}, "sites": [["Rh", "8c", 0.25, 0.25, 0.25], ["P", "4a", 0, 0, 0]], "relaxed_in": "r²SCAN", "starting_structure": "a measured one from the Crystallography Open Database"}, "ground_state": {"method": "r²SCAN", "program": "dft", "energy_above_hull_meV_per_atom": 0, "magnetic_order": "none"}, "notes_on_the_results": {"notes": ["With an eighth of the points on the mesh for the Fermi surface, λ comes out within 1%. The full mesh's density of states is within 3% of the converged one. The phonons' own mesh wasn't refined. The phonons were calculated directly at none of the wavevectors that would double the primitive cell, so an instability there could be missed."]}, "run_times": {"this_property": ["r²SCAN single point (3 atoms, 6×6×6 k-mesh): 4 s on 4 vCPUs (AMD EPYC).", "r²SCAN relaxation, 2 runs (3 atoms, 4 steps): 6 s (1,024 k-points) and 7 s (17×17×17 k-mesh) on 4 vCPUs (AMD EPYC).", "r²SCAN DFPT electron–phonon coupling with its ground state, Boltzmann resistivity and Eliashberg equations (3 atoms, 9×9×9 k-mesh, 3×3×3 q-mesh, 26×26×26 fine k- and q-mesh): 5.3 min on 16 vCPUs (AMD EPYC).", "Together these used 86 vCPU-minutes."]}}